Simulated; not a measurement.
{"formula": "CaAu3Ge", "space_group": "I4mm", "property": "Mössbauer parameters", "of": {"nucleus": "197Au"}, "method": {"name": "r²SCAN", "program": "dft", "known_error": "Those of linear gold(I) were 11 to 38% too small, and those of square-planar gold(III) up to 1.9 mm/s off, most of all where the measured one is near zero."}, "notes": ["Spin–orbit coupling is left out, which can move the gradients at and beside Au. In our tests it moved some heavy elements' by next to nothing, and Bi's in Bi₂Se₃ by over half.", "Where the asymmetry is near 1, the signs and Vzz's axis say little.", "The line was fitted to shifts from −1.47 to +2.45 mm/s, so one outside that range may be further off."], "caution": "The crystal's structure or ground state is in some doubt; see the notes after the results.", "values": {"sites": {"Au1": {"isomer_shift_mm_per_s": null, "quadrupole_splitting_mm_per_s": -1.3, "Vzz_1e21_V_per_m2": -12.3, "asymmetry": 0, "Vzz_axis": "along c (towards a neighbouring Ge)"}, "Au2": {"isomer_shift_mm_per_s": null, "quadrupole_splitting_mm_per_s": 0.81, "Vzz_1e21_V_per_m2": 6.61, "asymmetry": 0.98}}}, "structure": {"cell": {"a": 4.465, "c": 10.615}, "sites": [["Ca", "2a", 0, 0, 0], ["Au", "2a", 0, 0, 0.4029], ["Au", "4b", 0, 0.5, 0.2429], ["Ge", "2a", 0, 0, 0.6316]], "relaxed_in": "r²SCAN", "starting_structure": "a guess, made by putting other elements into another crystal's structure, and relaxing or resizing it with learned potentials"}, "ground_state": {"method": "r²SCAN", "program": "dft", "energy_above_hull_meV_per_atom": 50, "magnetic_order": "none"}, "notes_on_the_results": {"notes": ["The parameters are for atoms at rest. Velocities are for the γ ray of 77.3 keV. The splitting has the sign of eQVzz, for the ground level's tabulated quadrupole moment Q of +547 mb (Stone, IAEA, INDC(NDS)-0833, 2021). A site's number counts its element's sites in the structure's order.", "At Au1 the isomer shift comes out as +3.68 mm/s.", "At Au2 the isomer shift comes out as +2.44 mm/s.", "At Au2 the asymmetry is so near 1 that the quadrupole splitting and Vzz have no sign.", "By Löwdin's projections in the DFT code, Au1's d orbitals hold 9.69 electrons, and dxy + dx²−y² − (dxz + dyz)/2 − dz² is +0.07, with z along the axis of Vzz; Au2's d orbitals hold 9.68 electrons, and dxy + dx²−y² − (dxz + dyz)/2 − dz² is +0.07, with z along the axis of Vzz. These counts move charge from anions to cations, so they compare only between sites with like neighbours, and to about 0.03 electron. A positive imbalance makes Vzz more positive, but uneven p orbitals, which aren't counted, often outweigh it.", "The isomer shift is against a source in Pt, from the density at the nucleus by a straight line that is fitted to the measured shifts of 12 sites. It misses those by nearly a fifth of their range, so the shift isn't given as a value.", "The remaining notes are on the crystal's structure and ground state.", "Another structure of this formula, one built by analogy with a form of SrAu₃Ge, in space group P4/nmm, lies 23 meV per atom below the crystal."]}, "run_times": {"this_property": ["r²SCAN single point with electric field gradients (5 atoms, 3,888 k-points): 2.9 min on 4 vCPUs (Intel Xeon).", "r²SCAN single point with electric field gradients on a coarser k-mesh as a check (5 atoms, 1,728 k-points): 53 s on 4 vCPUs (Intel Xeon).", "r²SCAN single point (5 atoms, 864 k-points): 21 s on 4 vCPUs (AMD EPYC).", "Together these used 17 vCPU-minutes."]}}